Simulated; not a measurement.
{"formula": "ZnSnAsP", "space_group": "Cc", "property": "Seebeck coefficient against doping and temperature", "of": {"carriers": "holes"}, "method": {"name": "Boltzmann equation at a constant relaxation time, on r²SCAN's bands with spin–orbit coupling", "program": "The DFT code and BoltzTraP2 26.3.1", "known_error": "In our tests on 18 doped crystals with gaps under 1 eV in r²SCAN, it missed 76 measured coefficients by 24 μV/K in the median, and nine in ten by under 100."}, "notes": ["BoltzTraP2 interpolated the bands from 586 k-points that symmetry leaves distinct, and misses further points near the edges by about 1 meV.", "Each mass is that of one parabolic band with as many holes and the same conductivity or Seebeck coefficient. Those are of the holes alone, and count the undoped crystal's own among them.", "The values without an axis are for grains of all orientations side by side. In so low a symmetry the axes are the conductivity's principal ones, which are found anew at each doping and temperature.", "While one sign of carrier conducts, the coefficient depends on how the relaxation time changes with energy, and not on its length. The second set of values has scattering in proportion to the density of states, which in doped crystals missed measurements by more, nearly always falling short, and sometimes had the wrong sign.", "Doping only moves the Fermi level in the static crystal's bands, which is crude at 10²¹ per cm³. Phonon drag and polarons are left out, and whether the crystal can be so doped or so heated isn't calculated."], "caution": "Some of these results are doubtful; see the notes after them.", "values": {"net_doping_per_cm3": [1e+18, 1e+19, 1e+20, 1e+21], "seebeck_coefficient_microvolt_per_K": {"300 K": [417, 239, 113, 42], "600 K": [565, 371, 200, 80], "900 K": [494, 446, 261, 111]}, "seebeck_coefficient_with_scattering_by_density_of_states_microvolt_per_K": {"300 K": [301, 131, 50, 23], "600 K": [432, 253, 109, 44], "900 K": [-332, 288, 164, 63]}, "seebeck_coefficient_by_axis_microvolt_per_K": {"best conducting": {"300 K": [396, 219, 100, 38], "600 K": [541, 348, 182, 73], "900 K": [504, 425, 243, 104]}, "second": {"300 K": [444, 263, 122, 43], "600 K": [582, 387, 210, 81], "900 K": [491, 456, 269, 113]}, "third": {"300 K": [463, 278, 132, 46], "600 K": [601, 406, 225, 86], "900 K": [478, 473, 284, 119]}}, "conductivity_over_relaxation_time_1e18_per_ohm_m_s": {"300 K": [0.075, 0.71, 6.1, 55], "600 K": [0.063, 0.62, 5.9, 55], "900 K": [0.068, 0.59, 5.7, 54]}, "conductivity_over_relaxation_time_by_axis_1e18_per_ohm_m_s": {"best conducting": {"300 K": [0.14, 1.2, 9.1, 64], "600 K": [0.097, 0.95, 8.3, 63], "900 K": [0.092, 0.81, 7.6, 62]}, "second": {"300 K": [0.055, 0.54, 5.5, 55], "600 K": [0.055, 0.55, 5.5, 54], "900 K": [0.064, 0.55, 5.5, 54]}, "third": {"300 K": [0.032, 0.33, 3.7, 47], "600 K": [0.037, 0.38, 4.0, 46], "900 K": [0.049, 0.41, 4.2, 46]}}, "undoped_seebeck_coefficient_microvolt_per_K": {"600 K": -408, "900 K": -262}, "undoped_seebeck_coefficient_with_scattering_by_density_of_states_microvolt_per_K": {"600 K": -589, "900 K": -387}, "undoped_seebeck_coefficient_by_axis_microvolt_per_K": {"best conducting": {"600 K": -325, "900 K": -210}, "second": {"600 K": -438, "900 K": -280}, "third": {"600 K": -484, "900 K": -309}}, "undoped_conductivity_over_relaxation_time_1e18_per_ohm_m_s": {"600 K": 0.0028, "900 K": 0.054}, "undoped_conductivity_over_relaxation_time_by_axis_1e18_per_ohm_m_s": {"best conducting": {"600 K": 0.0032, "900 K": 0.062}, "second": {"600 K": 0.0027, "900 K": 0.054}, "third": {"600 K": 0.0024, "900 K": 0.047}}, "undoped_carriers_of_each_sign_per_cm3": {"600 K": 7000000000000000.0, "900 K": 1.8e+17}, "fermi_level_below_the_valence_band_top_eV": {"300 K": [-0.05, 0.01, 0.12, 0.35], "600 K": [-0.18, -0.06, 0.08, 0.34], "900 K": [-0.34, -0.16, 0.03, 0.33]}, "conductivity_mass_in_electron_masses": {"300 K": [0.37, 0.4, 0.46, 0.51], "600 K": [0.45, 0.45, 0.48, 0.52], "900 K": [0.48, 0.48, 0.49, 0.52]}, "seebeck_mass_in_electron_masses": {"300 K": [0.55, 0.62, 0.9, 1.4], "600 K": [0.87, 0.89, 1.0, 1.4], "900 K": [1.1, 1.1, 1.2, 1.4]}, "highest_power_factor_over_relaxation_time_1e10_W_per_m_K2_s": {"300 K": 10, "600 K": 35, "900 K": 67}, "doping_at_that_power_factor_per_cm3": {"300 K": 6e+20, "600 K": 7e+20, "900 K": 9e+20}, "seebeck_coefficient_at_that_power_factor_microvolt_per_K": {"300 K": 55, "600 K": 93, "900 K": 118}, "with_a_coefficient_of_at_least_100_microvolt_per_K": {"highest_power_factor_over_relaxation_time_1e10_W_per_m_K2_s": {"300 K": 8.3, "600 K": 35}, "doping_at_that_power_factor_per_cm3": {"300 K": 1e+20, "600 K": 6e+20}, "seebeck_coefficient_at_that_power_factor_microvolt_per_K": {"300 K": 101, "600 K": 100}}, "gap_of_these_bands_eV": 0.71}, "structure": {"cell": {"a": 8.142, "b": 8.142, "c": 7.057, "beta": 125.21}, "sites": [["Zn", "4a", 0, 0.1351, 0], ["Sn", "4a", 0.0123, 0.3784, 0.5003], ["As", "4a", 0.1202, 0.1117, 0.7502], ["P", "4a", 0.1429, 0.3656, 0.2503]], "relaxed_in": "r²SCAN", "starting_structure": "a calculated one from the Open Quantum Materials Database"}, "ground_state": {"method": "r²SCAN", "program": "dft", "energy_above_hull_meV_per_atom": 2, "magnetic_order": "none"}, "notes_on_the_results": {"notes": ["The undoped crystal's own electrons and holes change the coefficient by 10 μV/K or more up to 10¹⁸ per cm³ at 900 K, and the second set's often at heavier doping and lower temperature too. Those values hang on the gap, and on giving electrons and holes the same relaxation time. r²SCAN usually makes a gap too narrow. HSE06 gives these bands a gap of 1.14 eV.", "The bands have a gap of 0.71 eV, against a gap of 0.76 eV without spin–orbit coupling.", "Within 0.3 eV of their top, the valence bands have maxima at Γ (one valley), at Γ (one valley, 0.06 eV lower) and at Γ (one valley, 0.23 eV lower).", "The undoped values hang on the gap, and the coefficient above all on the assumption that electrons and holes have the same relaxation time. At 600 K they hold only for a perfect crystal, since a real one's defects can outnumber so few carriers. At 300 K the gap is too wide for the sums to give them.", "The highest power factor is sought among the dopings of 10¹⁷ to 10²¹ per cm³ that give the coefficient the carriers' own sign, and leave the Fermi level within 0.5 eV of the gap. At 300 and 600 K its coefficient is under 100 μV/K in size, so the carriers' own conduction of heat would leave a poor thermoelectric.", "The remaining notes are on the crystal's structure and ground state.", "At its size, the gap in r²SCAN is typically 20 to 40% too narrow, by our tests, and can be under half the real one."]}, "run_times": {"this_property": ["r²SCAN+SOC single point with band energies, 4 runs (8 atoms, 100 k-points): from 41 s (bands at 63 k-points) to 82 s (bands at 231 k-points) on 16 vCPUs (Intel Xeon), summing to 4.1 min.", "BoltzTraP2, band interpolation and Boltzmann transport (8 atoms, 14 bands, 586 irreducible k-points): 29 s on 4 vCPUs (AMD EPYC).", "BoltzTraP2, band interpolation and search for valleys (8 atoms, 14 bands, 586 irreducible k-points): 26 s on 4 vCPUs (AMD EPYC).", "Together these used 70 vCPU-minutes."]}}